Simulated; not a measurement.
{"step": "Al(CH3CH(CH2)CH3)3Br* → Al(CH3CH(CH2)CH3)2Br* + CH3CH(CH2)CH3*", "abbreviations": {"CH3CH(CH2)CH3": "isobutyl, C4H9"}, "face": "Al₃Sc(111)", "about": "Part of a network of reactions for the thermal atomic layer deposition of Al3Sc on itself. The slab was cut from the crystal at rev-vdW-DF2's lattice (a = 4.094 Å), and is 7.3 Å thick, with its lowest 50% of atoms held and Al and Sc outermost. In rev-vdW-DF2 it had the lowest surface energy of 9 endings of 5 low-index faces that aren't polar, each in its smallest cell, at chemical potentials midway between those of the film's equilibria with its two neighbouring solids. In rev-vdW-DF2's tests of this slab with Cl, CO and an adatom, a finer k-mesh than the energies' moved an energy of adsorption by up to 0.03 eV (2.3%), a wider cell (where the site was the same) by 0.04 eV (2.8%), and more held layers by 0.11 eV (7.6%), where the percentages are of those energies' mean size.", "method": "Plane-wave PAW DFT in our DFT code. rev-vdW-DF2 made the structures and vibrations, from starts that learned potentials proposed, and r²SCAN+rVV10, optB88-vdW and RPBE are single points on those structures. optB88-vdW is close kin to rev-vdW-DF2, so their agreement shows little, and RPBE has no dispersion, so it binds large fragments too weakly. A star marks what is adsorbed. Each fragment is alone in its cell on a clean face, where a film that grows is crowded and rough. Energies are electronic, with no zero-point energy unless they say so. The slab is Al84Sc28, with its lowest 56 atoms held, in a cell of 2.03 nm² by 27.5 Å, with a dipole correction. Its k-mesh is 2×2 shifted for structures and 2×2 shifted for energies, which are extrapolated from a Gaussian smearing of 0.2 eV. Each energy had a search for lower electronic states. rev-vdW-DF2's also tested for a magnet, and the other methods have spin only where it found one. Wavenumbers are with the slab held still, so by the reduced mass the stretch of a bond to one of its atoms is too low, by up to about half where that atom is much the lighter. Reactants and products are each at their lowest found, and apart, from runs that aren't among those timed here. Atoms count as bonded within 1.22 times the sum of their covalent radii plus 0.1 Å, and hollows of different stacking aren't told apart.", "search": "The learned potential PET-MAD began 18 scans and 40 guesses with the bonds half made, and refined the lowest, which it also tried at 24 other places. Another learned potential climbed from 32 copies of the lowest tops. DFT tried 3 of the lowest paths, and a lower one may exist. Moves between sites and conformers are taken to be faster than the step. One calculator jumped between all these structures, which is the likely cause of any warning on its trajectory's energy.", "known_errors": ["Against 15 barriers of small molecules on Ru, Rh, Ir and NiAl, derived from measurements (three are those of functionals that match molecular beams, one of them RPBE), the mean absolute error was 0.41 eV (46% of the mean size) in rev-vdW-DF2, 0.50 (55%) in r²SCAN+rVV10, 0.35 (39%) in optB88-vdW and 0.16 (18%) in RPBE. On average rev-vdW-DF2 put the 7 from the gas 0.56 eV (77%) too low, the 5 splittings on the surface 0.29 eV (31%) too low and the 3 recombinations 0.28 eV (22%) too high. In rev-vdW-DF2, 29 differences between them of over 0.2 eV (0.87 on average) were 58% off, and 86% had the right sign. So rev-vdW-DF2 missed our pass mark (0.2 eV and 25%, with differences under 50% off and 85% right in sign). RPBE met it. Trends between faces are barely tested. No measured case had a halogen, a precursor or a large ligand, or was on Mo or a silicide.", "In all 26 whole reactions that were checked against tabulated enthalpies (of metal halides, carbonyls and RuO₄), all four methods put the way from the gaseous precursor to the film too far uphill, by a mean 1.6 to 1.9 eV a molecule (47% to 57% of the mean size). Their spread doesn't show this error, and how it's shared among the steps is unknown.", "A random 162 steps were searched again on PET-MAD alone, about three times as hard and from another seed. In rev-vdW-DF2 its top was over 0.1 eV lower (about 14% of a typical barrier) in 24, and that much higher in 11. Only 10 of the lower ones were converged saddles that lead to the products, and those were at most 0.5 eV lower.", "As a test of the program alone, VASP made r²SCAN+rVV10 single points on the same structures for 1099 steps of smaller fragments without spin. Its barriers differed from our DFT code's by a mean 0.004 eV (0.6% of their mean size), and by at most 0.03."], "outcome": "The top is a saddle that was converged on DFT's forces, with a negative curvature along its mode. DFT relaxations from its two sides gave the structures before and after it. Those could stop at 0.05 eV/Å, so either may be a shelf and no true minimum.", "top_above_the_reactants_eV": {"rev-vdW-DF2": 0.59, "r²SCAN+rVV10": 0.57, "optB88-vdW": 0.61, "RPBE": 0.39, "range": "0.22 eV, 41% of their mean size (0.04 eV without RPBE)"}, "reaction_energy_eV": {"rev-vdW-DF2": -0.62, "r²SCAN+rVV10": -0.68, "optB88-vdW": -0.5, "RPBE": -0.62, "range": "0.18 eV, 30% of their mean size (0.18 eV without RPBE)", "signs": "agree"}, "rates": {"about": "By transition-state theory, at kT/h over the highest in free energy of the top and the two sides, with no tunnelling, diffusion or count of equivalent paths. Where two fragments meet, a constant is per site, and is to be multiplied by both coverages. The adsorbate's atoms vibrate harmonically on a rigid slab, with imaginary modes and those under 50 cm⁻¹ raised to that, which understates the entropy of what is loosely bound.", "°C": [200, 300, 400], "forward": {"rev-vdW-DF2_zero_point_change_to_the_top_eV": 0.01, "rev-vdW-DF2_prefactor_over_the_top_at_300_°C_per_s": "1.9e+12", "log10_rate_constant_per_s": {"rev-vdW-DF2": [5.9, 7.1, 7.9], "r²SCAN+rVV10": [6.1, 7.2, 8.0], "optB88-vdW": [5.6, 6.8, 7.7], "RPBE": [8.0, 8.8, 9.3], "range": [2.4, 2.0, 1.6], "range_without_RPBE": [0.5, 0.4, 0.3]}}, "backward": {"rev-vdW-DF2_zero_point_change_to_the_top_eV": 0.01, "rev-vdW-DF2_prefactor_over_the_top_at_300_°C_per_s": "2.9e+12", "log10_rate_constant_per_s": {"rev-vdW-DF2": [-0.5, 1.8, 3.4], "r²SCAN+rVV10": [-0.9, 1.4, 3.1], "optB88-vdW": [0.5, 2.6, 4.1], "RPBE": [1.5, 3.5, 4.8], "range": [2.4, 2.1, 1.7], "range_without_RPBE": [1.4, 1.2, 1.0]}}}, "in_rev-vdW-DF2": {"apart": {"Al(CH3CH(CH2)CH3)3Br*": "Br to 1 Al and 1 Sc; C to 1 Sc; H to 1 Sc", "Al(CH3CH(CH2)CH3)2Br*": "Al to 2 Al and 1 Sc; Br to 1 Sc", "CH3CH(CH2)CH3*": "C to 1 Al and 1 Sc; C to 1 Sc; H to 1 Sc"}, "along_the_path": {"before": {"eV_against_the_top_on_the_structures_mesh": -0.27, "parting_Al1–C3_Å": 2.03, "bonded": "Br to 1 Sc"}, "top": {"eV_against_the_top_on_the_structures_mesh": 0.0, "parting_Al1–C3_Å": 2.29, "bonded": "Br to 1 Sc; C to 1 Al; H to 1 Sc"}, "after": {"eV_against_the_top_on_the_structures_mesh": -0.3, "parting_Al1–C3_Å": 3.32, "bonded": "Al to 1 Sc; Br to 1 Sc; C to 1 Al and 1 Sc; C to 1 Sc; H to 1 Sc"}}, "at_the_top": {"bonds_to_the_slab_Å": {"Br2–Sc(s)": [2.76], "C3–Al(s)": [2.24], "H7–Sc(s)": [2.26]}, "own_bonds_Å": {"Al1–Br2": 2.49, "Al1–C3": 2.29, "C3–C6": 1.53, "C6–C8": 1.53, "C6–C12": 1.53, "Al1–C16": 1.99, "C16–C19": 1.54, "C19–C21": 1.53, "C19–C25": 1.53, "Al1–C29": 1.99, "C29–C32": 1.54, "C32–C34": 1.53, "C32–C38": 1.53}, "bader_charge_e": -0.85, "bader_charges_e": {"Al1": 2.21, "Br2": -0.77, "C3": -0.8, "C6": 0.1, "C8": 0.02, "C12": 0.02, "C16": -0.67, "C19": 0.08, "C21": -0.01, "C25": 0.03, "C29": -0.67, "C32": 0.1, "C34": 0.02, "C38": 0.02}, "work_function_eV": {"clean": 4.43, "with_it": 4.15}, "d_band_centre_of_the_bonded_atoms_when_clean_eV": 1.96, "largest_move_of_a_slab_atom_Å": 0.16, "wavenumbers_cm-1": "342i 9 31 36 44 57 63 70 81 90 99 108 109 121 124 138 144 150 154 180 196 227 233 245 259 263 282 307 339 350 362 366 374 392 413 437 487 539 593 610 647 673 789 797 807 862 868 876 897 905 930 940 940 942 947 949 995 1007 1017 1054 1077 1127 1145 1156 1164 1166 1169 1183 1192 1232 1266 1294 1301 1306 1311 1323 1328 1346 1348 1358 1365 1370 1381 1394 1416 1423 1429 1433 1437 1442 1443 1446 1449 1454 1456 1457 2650 2790 2854 2865 2871 2892 2909 2914 2923 2927 2929 2931 2935 2935 2936 2979 2990 2991 2991 2998 2999 3002 3004 3004 3010 3022 3050", "structure_Å": "Al1 0.00 0.00 3.98; Br2 1.12 1.83 2.72; C3 0.49 -1.56 2.38; H4 -0.49 -1.10 2.19; H5 1.40 -0.94 2.43; C6 0.56 -3.02 2.84; H7 0.53 -3.71 1.96; C8 -0.60 -3.46 3.74; H9 -0.58 -2.91 4.69; H10 -1.57 -3.28 3.25; H11 -0.52 -4.53 3.96; C12 1.91 -3.32 3.50; H13 2.75 -3.01 2.85; H14 2.01 -2.79 4.45; H15 2.02 -4.40 3.68; C16 -1.92 0.48 3.74; H17 -1.94 1.10 2.82; H18 -2.20 1.17 4.56; C19 -2.98 -0.63 3.63; H20 -2.62 -1.41 2.94; C21 -4.29 -0.10 3.02; H22 -5.00 -0.91 2.79; H23 -4.06 0.49 2.10; H24 -4.79 0.62 3.69; C25 -3.27 -1.29 4.98; H26 -2.35 -1.68 5.45; H27 -3.71 -0.55 5.68; H28 -3.98 -2.12 4.88; C29 0.82 -0.37 5.75; H30 0.88 -1.47 5.83; H31 0.02 -0.09 6.47; C32 2.15 0.25 6.22; H33 2.39 -0.19 7.21; C34 3.31 -0.09 5.28; H35 3.15 0.31 4.27; H36 4.26 0.33 5.66; H37 3.45 -1.18 5.19; C38 2.03 1.76 6.42; H39 1.21 2.00 7.11; H40 1.83 2.28 5.47; H41 2.96 2.18 6.83; Sc(s) 1.08 1.65 -0.03; Al(s) 0.53 -1.25 0.16; Sc(s) -0.01 -4.09 -0.21"}}, "notes": ["Whatever has over nine atoms other than H is in a wider cell than the rest. Each energy is taken against its own cell's clean slab."], "run_times": ["a search for a fragment's poses with the learned potential PET-MAD (153 atoms): 1,938 s on 16 vCPUs (Intel Xeon).", "a search for a step's saddles with the learned potential PET-MAD (153 atoms): 4,436 s on 16 vCPUs (AMD EPYC).", "rev-vdW-DF2 search for a saddle and its ends in our DFT code, with the learned potential PET-MAD choosing the steps, 2 runs (153 atoms): 541 to 2,765 s each on 16 vCPUs (AMD EPYC, Intel Xeon).", "rev-vdW-DF2 relaxation of a slab in our DFT code (112 atoms): 53 s on 16 vCPUs (AMD EPYC).", "rev-vdW-DF2 single point on a slab in our DFT code, with a search for lower electronic states, 3 runs (112 to 153 atoms): 47 to 405 s each on 16 vCPUs (AMD EPYC).", "r²SCAN+rVV10 single point on a slab in our DFT code, with a search for lower electronic states, 2 runs (112 to 153 atoms): 153 to 409 s each on 16 vCPUs (AMD EPYC, Intel Xeon).", "optB88-vdW single point on a slab in our DFT code, with a search for lower electronic states, 2 runs (112 to 153 atoms): 37 to 46 s each on 16 vCPUs (AMD EPYC).", "RPBE single point on a slab in our DFT code, with a search for lower electronic states, 2 runs (112 to 153 atoms): 36 to 37 s each on 16 vCPUs (AMD EPYC).", "searches for saddles and their ends with a learned potential, and not DFT (153 atoms): 16 s on one shared H100.", "rev-vdW-DF2 force constants of an adsorbate by finite differences in our DFT code, 7 runs (153 atoms): 934 to 3,074 s each on 16 vCPUs (AMD EPYC, Intel Xeon)."]}